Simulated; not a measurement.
{"what": "The passage of one C atom through monolayer 1H-WSe₂ with no defect.", "series": ["Non-metal atoms through monolayer 1H-WSe₂ with no defect (the atom changes)", "C atoms through openings in monolayer 1H-WSe₂ (the opening changes)", "C atoms through sheets with no defect (the sheet changes)"], "method": "Plane-wave PAW DFT in VASP 6.6.1, with Gaussian smearing of 0.01 eV, and a correction of the energy for the cell's dipole. Structures, and every value that names no other method, are from r²SCAN+rVV10 on Γ alone, at its own lattice constant. Structures, paths and vibrations are on quicker settings (450 eV, coarser grids and softer datasets), and the values under energies are single points at 500 eV. At each minimum and top the next lower total moment was tried too. So was the next higher, if the free guest and the empty sheet have that much, if moments were opposed, or if the gap for turning a spin was under 1.2 eV. Where a low-lying state had two or more unpaired electrons on separate atoms, one start with those opposed was tried as well. The values of HSE06+D3(BJ), rev-vdW-DF2, RPBE+D3(0) are single points at those structures, from r²SCAN+rVV10's lowest spin state and any of another total within 0.4 eV, and not their own minima or saddles. D3 is added by the library dftd3, with no three-body term. Each value under energies includes the change that r²SCAN+rVV10 gave on a shifted 2×2 k-mesh. The periodic cell is neutral, with one guest, and the sheet free-standing, with no substrate or field. Spin is collinear, with no spin–orbit coupling. Energies are static, with no zero-point or thermal terms, except where they say so.", "search": "The learned potential PET-MAD-S 1.6 proposed the structures: it dropped the atom on up to ten spots of each face (or of one, where they're alike) and put it at 16 random places in the sheet, all within 2.5 Å of the cell's middle, and relaxed 6 ways through, of which 2 had their minima relaxed in DFT. The minima and tops given here were then relaxed in r²SCAN+rVV10, with every atom free and the cell fixed, by our own optimiser. A hop's images were roughly relaxed across it, each with a spring to its proposed place, and its saddle was then converged with no spring. A saddle's order was tested only in the guest's own vibrations. The atom was also dropped on any of the usual sites that those lacked in r²SCAN+rVV10 itself, and straight over the potential's best landing if that lay within the sheet and no other drop had reached it. The path is the lowest over all those hops, which may be joined through copies by symmetry. Hops that looked far lower than the highest weren't climbed. No path was tried on which the atom stays behind in place of one of the sheet's, or carries one away, so a lower route may exist.", "lab_check": "This kind missed its only measured barrier: r²SCAN+rVV10 gives 4.2 eV for H through flat graphene, four times the 1.0 eV that one lab infers for it (Sun et al., arXiv:1912.09220), perhaps of another process. H's binding to graphene is within 3% of a value inferred from its lifetime on graphite, and Si's bond in graphene's vacancy within 4% of its imaged length. Six of seven observed sites or moments are right. The exception is H on h-BN, which is seen on B in a thin film, and here rests unbonded. Nothing is checked for the chalcogenides, or for a barrier at a defect.", "known_errors": "The search can miss a lower path or minimum. Two random cases that were searched again, harder and from another seed, gave the same within 1 meV, which is too few to say how often. The cell's size is still untested for atoms. The other functionals are at the main one's lattice constant, so part of their spread is strain. In graphene and h-BN, RPBE gains about 0.8 eV for each Å by which the sheet's bonds lengthen in all, which can be most of a low barrier, and rev-vdW-DF2 a third of that. ", "definitions": "A minimum counts if the guest has pulled none of the sheet's atoms from its place, or else only where no other was found. A landing is the lowest such one that an atom dropped from that side relaxed into, which can lie within the sheet, or any lower one on the paths at over 2.2 Å from the middle on that side, if the way from there has the same top. A barrier is the path's top over that landing, so it leaves out the energy to get away again afterwards. The binding energy is the free atom's and the empty sheet's, less that of the deepest minimum that counts, which needn't lie on the path. A height is over the sheet's middle plane, as that lies about the atom.", "empty_sheet": {"cell": "W27Se54", "lattice_constant_A": 3.304, "faces_are_alike": true, "widest_straight_channel_radius_to_the_nuclei_A": 1.91, "cell_moment_muB": 0, "gap_between_the_cells_levels_at_Γ_eV": {"r²SCAN+rVV10": 1.68, "HSE06+D3(BJ)": 2.03}}, "free_atom_moment_muB": {"r²SCAN+rVV10": 2.0, "HSE06+D3(BJ)": 2.0, "rev-vdW-DF2": 2.0, "RPBE+D3(0)": 2.0}, "outcome": "A trap lies on the path, out of which the atom has to climb about 3.2 eV in r²SCAN+rVV10, more than the barrier from above. In r²SCAN+rVV10 the top lies 1.3 eV under the free atom, so the barrier and any rate are only those of moving between two bound sites, and not of getting free. The top isn't a saddle, but the lowest point nearby at which the states of 0 and 2 μB cross in r²SCAN+rVV10, so this path changes its total spin there, and no rate is given. Only those two were calculated there. Each functional's energy is the mean of the two, with the weights at which r²SCAN+rVV10's forces cancel, and the top's moments, gaps and charge are those of the state of 0 μB. ", "energies": {"barrier_from_above_eV": {"r²SCAN+rVV10": 0.22, "HSE06+D3(BJ)": 0.24, "rev-vdW-DF2": 0.15, "RPBE+D3(0)": 0.19}, "binding_energy_eV": {"r²SCAN+rVV10": 3.94, "HSE06+D3(BJ)": 4.12, "rev-vdW-DF2": 4.36, "RPBE+D3(0)": 3.87}, "top_over_the_free_atom_eV": {"r²SCAN+rVV10": -1.35, "HSE06+D3(BJ)": -1.34, "rev-vdW-DF2": -1.68, "RPBE+D3(0)": -1.5}, "top_over_the_deepest_minimum_eV": {"r²SCAN+rVV10": 2.59, "HSE06+D3(BJ)": 2.78, "rev-vdW-DF2": 2.68, "RPBE+D3(0)": 2.37}}, "agreement": {"barrier_from_above": "The 4 functionals span 0.090 eV (41% of r²SCAN+rVV10's value), and agree on the sign.", "binding_energy": "The 4 functionals span 0.49 eV (12% of r²SCAN+rVV10's value), and agree on the sign.", "top_over_the_free_atom": "The 4 functionals span 0.34 eV (25% of r²SCAN+rVV10's value), and agree on the sign."}, "landing_from_above": {"height_A": 1.58, "nearest_neighbours_A": {"Se": [1.95, 1.95, 1.95], "W": [2.07]}, "moment_in_the_guest's_paw_sphere_muB": 0.0, "guest_bader_charge_e": -0.8, "largest_move_of_a_sheet_atom_A": 0.52, "cell_moment_muB": {"r²SCAN+rVV10": 2.0, "HSE06+D3(BJ)": 2.0, "rev-vdW-DF2": 2.0, "RPBE+D3(0)": 2.0}, "gap_between_the_cells_levels_at_Γ_eV": {"r²SCAN+rVV10": 0.81, "HSE06+D3(BJ)": 1.27}}, "deepest_minimum": {"height_A": 0.0, "nearest_neighbours_A": {"W": [2.07, 2.08, 2.08]}, "moment_in_the_guest's_paw_sphere_muB": 0.0, "guest_bader_charge_e": -0.82, "largest_move_of_a_sheet_atom_A": 0.17, "cell_moment_muB": 0, "gap_between_the_cells_levels_at_Γ_eV": {"r²SCAN+rVV10": 1.74, "HSE06+D3(BJ)": 2.1}}, "top_of_the_path": {"height_A": 1.5, "nearest_neighbours_A": {"Se": [1.94, 1.98, 1.98], "W": [2.03]}, "moment_in_the_guest's_paw_sphere_muB": 0.0, "guest_bader_charge_e": -0.8, "largest_move_of_a_sheet_atom_A": 0.62, "sheet_bonds_opened": ["Se–W from 2.53 to 3.35 Å"], "cell_moment_muB": 0, "gap_between_the_cells_levels_at_Γ_eV": {"r²SCAN+rVV10": 0.48, "HSE06+D3(BJ)": 0.95}, "energy_of_deforming_the_sheet_alone_eV": 3.38}, "lower_minimum_with_an_atom_of_the_sheet_out_of_its_place": {"under_the_deepest_that_counts_on_the_quicker_settings_eV": 0.5, "height_A": 1.1, "from_the_axis_A": 1.91, "nearest_neighbours_A": {"Se": [1.82], "W": [2.16, 2.16, 2.16]}, "sheet_bonds_opened": ["Se–W from 2.53 to 3.48 Å", "Se–W from 2.53 to 3.47 Å", "Se–W from 2.53 to 3.48 Å"]}, "path": {"about": "From above to below, in r²SCAN+rVV10 on the quicker settings and the coarser mesh. Energies count from the landing from above, and the images' include the smearing's entropy. Images are only roughly relaxed, on springs, and can lie a few per cent over a saddle. Of two humps in a hop that mirror each other only one was climbed.", "steps": [{"minimum_eV": 0.0, "height_A": 1.58, "nearest_neighbours_A": {"Se": [1.95, 1.95, 1.95], "W": [2.07]}}, {"hop": "climbed", "top_eV": 0.18, "images_height_A": [1.58, 1.96, 1.77, 1.5, 1.29, 1.06, 1.01, 0.98, 1.1], "images_eV": [0.0, 0.27, 0.09, 0.18, 0.05, -0.11, -1.69, -2.35, -3.01], "images_cell_moment_muB": [2.0, 2.0, 2.0, 0.0, 0.0, 2.0, 0.0, 2.0, 2.0], "its_top_is_a_crossing_of_the_states_of_muB": [0, 2], "its_dips_relaxed": [{"minimum_eV": 0.0, "height_A": 1.58, "nearest_neighbours_A": {"Se": [1.95, 1.95, 1.95], "W": [2.07]}}]}, {"minimum_eV": -3.01, "height_A": 1.1, "nearest_neighbours_A": {"Se": [1.82], "W": [2.16, 2.16, 2.16]}}, {"hop": "climbed", "top_eV": -0.13, "images_height_A": [1.1, 0.9, 0.57, -0.13, -0.57, -0.89, -1.1], "images_eV": [-3.01, -2.43, -1.56, -0.13, -1.56, -2.43, -3.01], "images_cell_moment_muB": [2.0, 2.0, 0.0, 0.0, 0.0, 2.0, 2.0]}, {"minimum_eV": -3.01, "height_A": -1.1, "nearest_neighbours_A": {"Se": [1.82], "W": [2.16, 2.16, 2.16]}}, {"hop": "a copy of another by symmetry", "top_eV": 0.18, "images_height_A": [-1.1, -0.98, -1.01, -1.06, -1.29, -1.5, -1.77, -1.96, -1.58], "images_eV": [-3.01, -2.35, -1.69, -0.11, 0.05, 0.18, 0.09, 0.27, 0.0], "images_cell_moment_muB": [2.0, 2.0, 0.0, 2.0, 0.0, 0.0, 2.0, 2.0, 2.0], "its_top_is_a_crossing_of_the_states_of_muB": [0, 2], "its_dips_relaxed": [{"minimum_eV": 0.0, "height_A": -1.58, "nearest_neighbours_A": {"Se": [1.95, 1.95, 1.95], "W": [2.07]}}]}, {"minimum_eV": 0.0, "height_A": -1.58, "nearest_neighbours_A": {"Se": [1.95, 1.95, 1.95], "W": [2.07]}}], "higher_paths_tops_eV": [0.31]}, "structures": {"about": "Cartesian positions in Å, from r²SCAN+rVV10, of the guest and then of 24 of the sheet's atoms about its way.", "cell": [[14.869, 8.585, 0.0], [-14.869, 8.585, 0.0], [0.0, 0.0, 17.0]], "empty": ["W 3.30 1.91 0.00", "Se -3.30 3.82 1.66", "Se -3.30 3.82 -1.66", "W 0.00 1.91 0.00", "Se 1.65 0.95 1.66", "Se 1.65 0.95 -1.66", "W -1.65 4.77 0.00", "Se 0.00 3.82 1.66", "Se 0.00 3.82 -1.66", "W 1.65 4.77 0.00", "Se 3.30 3.82 1.66", "Se 3.30 3.82 -1.66", "W 0.00 -3.82 0.00", "W -1.65 -0.95 0.00", "Se 0.00 -1.91 1.66", "Se 0.00 -1.91 -1.66", "W 1.65 -0.95 0.00", "Se 3.30 -1.91 1.66", "Se 3.30 -1.91 -1.66", "Se -3.30 -1.91 1.66", "Se -3.30 -1.91 -1.66", "W -3.30 1.91 0.00", "Se -1.65 0.95 1.66", "Se -1.65 0.95 -1.66"], "landing_from_above": ["C 0.00 1.91 1.55", "W 3.28 1.90 -0.03", "Se -3.29 3.81 1.64", "Se -3.32 3.82 -1.67", "W 0.00 1.91 -0.52", "Se 1.67 0.94 1.81", "Se 1.78 0.88 -1.84", "W -1.64 4.75 -0.03", "Se 0.00 3.84 1.81", "Se 0.00 3.96 -1.84", "W 1.64 4.75 -0.03", "Se 3.29 3.81 1.64", "Se 3.32 3.82 -1.67", "W 0.00 -3.82 0.01", "W -1.64 -0.93 -0.03", "Se 0.00 -1.90 1.64", "Se 0.00 -1.93 -1.67", "W 1.64 -0.93 -0.03", "Se 3.28 -1.88 1.66", "Se 3.31 -1.92 -1.66", "Se -3.28 -1.88 1.66", "Se -3.31 -1.92 -1.66", "W -3.28 1.90 -0.03", "Se -1.67 0.94 1.82", "Se -1.77 0.88 -1.84"], "deepest_minimum": ["C 0.00 0.00 0.00", "W 3.34 1.93 0.00", "Se -3.30 3.83 1.66", "Se -3.30 3.83 -1.66", "W 0.00 2.07 0.00", "Se 1.70 0.98 1.66", "Se 1.70 0.98 -1.66", "W -1.63 4.78 0.00", "Se 0.00 3.89 1.72", "Se 0.00 3.89 -1.72", "W 1.63 4.78 0.00", "Se 3.30 3.83 1.66", "Se 3.30 3.83 -1.66", "W 0.00 -3.86 0.00", "W -1.80 -1.04 0.00", "Se 0.00 -1.96 1.66", "Se 0.00 -1.96 -1.66", "W 1.80 -1.04 0.00", "Se 3.36 -1.94 1.73", "Se 3.36 -1.94 -1.73", "Se -3.37 -1.94 1.73", "Se -3.37 -1.94 -1.73", "W -3.34 1.93 0.00", "Se -1.70 0.98 1.66", "Se -1.70 0.98 -1.66"], "top_of_the_path": ["C -0.08 1.86 1.51", "W 3.26 1.84 -0.08", "Se -3.32 3.84 1.67", "Se -3.34 3.81 -1.65", "W 0.36 2.12 -0.45", "Se 1.64 0.92 1.76", "Se 1.79 0.79 -1.91", "W -1.67 4.77 -0.02", "Se -0.04 3.82 1.76", "Se -0.07 4.02 -1.91", "W 1.57 4.77 -0.08", "Se 3.27 3.80 1.57", "Se 3.31 3.82 -1.70", "W 0.00 -3.83 0.02", "W -1.63 -0.98 0.03", "Se 0.01 -1.93 1.67", "Se -0.02 -1.94 -1.65", "W 1.64 -0.97 -0.02", "Se 3.29 -1.90 1.66", "Se 3.31 -1.95 -1.66", "Se -3.30 -1.91 1.70", "Se -3.29 -1.90 -1.64", "W -3.32 1.94 0.03", "Se -1.73 0.91 1.87", "Se -1.60 0.98 -1.59"]}, "run_times": ["r²SCAN+rVV10 relaxations of the perfect sheet's unit in VASP, at eight lattice constants (3 atoms): 619 s on 32 vCPUs (AMD EPYC).", "r²SCAN+rVV10 relaxation in VASP, with any trials of other spin states, 10 runs (81 to 82 atoms): 376 to 7,312 s each on 32 vCPUs (AMD EPYC, Intel Xeon).", "a search for resting places and paths, by the learned potential PET-MAD-S 1.6 (82 atoms): 674 s on 8 vCPUs (AMD EPYC).", "r²SCAN+rVV10 relaxation of one image across its path, in VASP, 36 runs (82 atoms): 3,614 to 14,972 s each on 16 vCPUs (AMD EPYC, Intel Xeon).", "r²SCAN+rVV10 search for the lowest crossing of two spin states, in VASP, 6 runs (82 atoms): 2,003 to 18,543 s each on 32 vCPUs (AMD EPYC, Intel Xeon).", "r²SCAN+rVV10 search for a saddle in VASP, which didn't settle, 4 runs (82 atoms): 2,767 to 25,413 s each on 32 vCPUs (AMD EPYC, Intel Xeon).", "r²SCAN+rVV10 search for a saddle in VASP, with the guest's vibrations and any trials of other spin states there, 4 runs (82 atoms): 6,703 to 11,654 s each on 32 vCPUs (AMD EPYC, Intel Xeon).", "single points in VASP, with any trials of other spin states, by r²SCAN+rVV10, rev-vdW-DF2, RPBE+D3(0), 5 runs (81 to 82 atoms): 3,716 to 14,294 s each on 16 vCPUs (AMD EPYC, Intel Xeon).", "single points in VASP, with any trials of other spin states, by r²SCAN+rVV10, HSE06+D3(BJ), 5 runs (81 to 82 atoms): 2,302 to 10,586 s each on 32 vCPUs (AMD EPYC).", "single points in VASP, with any trials of other spin states, by r²SCAN+rVV10 (81 atoms): 8,137 s on 16 vCPUs (Intel Xeon).", "single points in VASP, with any trials of other spin states, by r²SCAN+rVV10, rev-vdW-DF2, RPBE+D3(0) (1 atoms): 802 s on 8 vCPUs (AMD EPYC).", "single points in VASP, with any trials of other spin states, by r²SCAN+rVV10, HSE06+D3(BJ) (1 atoms): 717 s on 8 vCPUs (AMD EPYC).", "single points in VASP, with any trials of other spin states, by r²SCAN+rVV10 (1 atoms): 150 s on 8 vCPUs (AMD EPYC)."]}